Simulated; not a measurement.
{"formula": "NaGeAsSe3", "space_group": "P2_1/m", "property": "band gap", "method": {"name": "HSE06, without phonons or spin–orbit coupling, but for the values that name the coupling", "program": "dft", "known_error": "In our tests on 150 semiconductors to which it gave 1 to 4 eV, HSE06 missed the measured gap by 0.3 eV on average, and was up to about 1 eV too narrow in ionic ones."}, "notes": ["HSE06's band edges were sought on its k-mesh, at points where the ground state's bands lie at or near their edges, and where its own levels pointed to a narrower gap. So a place that symmetry doesn't fix is usually taken from those bands, and is only rough.", "Coordinates of k are in the reciprocal axes of the conventional cell."], "values": {"band_gap_eV": 1.21, "gap_type": "indirect", "valence_top_at": "near k = (0.06, 0.17, 0.43)", "conduction_bottom_at": "near k = (0.18, 0, 0.17)", "least_direct_gap_eV": 1.39, "least_direct_gap_at": "near k = (0.18, 0, 0.14)", "band_gap_with_spin_orbit_eV": 1.2}, "structure": {"cell": {"a": 6.975, "b": 3.847, "c": 10.969, "beta": 100.49}, "sites": [["Na", "2e", 0.0417, 0.25, 0.1689], ["Ge", "2e", 0.3852, 0.25, 0.5576], ["As", "2e", 0.5432, 0.25, 0.1512], ["Se", "2e", 0.2609, 0.25, 0.949], ["Se", "2e", 0.6482, 0.25, 0.7465], ["Se", "2e", 0.808, 0.25, 0.3679]], "relaxed_in": "r²SCAN+rVV10", "starting_structure": "a calculated one from the Alexandria database"}, "ground_state": {"method": "r²SCAN+rVV10", "program": "dft", "energy_above_hull_meV_per_atom": 96, "band_gap_eV": 0.93, "magnetic_order": "none"}, "notes_on_the_results": {"notes": ["The gap with spin–orbit coupling is HSE06's, less the 0.01 eV that the coupling takes from the gap in r²SCAN on this structure."]}, "run_times": {"this_property": ["HSE06 single point with band energies (12 atoms, 70 k-points, bands at 7 k-points): 53 s on 16 vCPUs (Intel Xeon).", "r²SCAN single point, 2 runs (12 atoms): 10 s (36 k-points) and 21 s (144 k-points) on 4 vCPUs (Intel Xeon).", "r²SCAN single point with band energies (12 atoms, 36 k-points, bands at 94 k-points): 9 s on 16 vCPUs (Intel Xeon).", "r²SCAN single point with band energies, 3 runs (12 atoms, 36 k-points): from 13 s (bands at 15 k-points) to 18 s (bands at 43 k-points) on 4 vCPUs (Intel Xeon), summing to 46 s.", "r²SCAN+SOC single point with band energies (12 atoms, 36 k-points, with a search for the band edges over many further k-points): 19 s on 16 vCPUs (Intel Xeon).", "Together these used 27 vCPU-minutes.", "Of these, the runs added for a study of the band edges with spin–orbit coupling (methods run: r²SCAN, r²SCAN+SOC) used 13 vCPU-minutes.", "A calculation may also rest on runs that weren't added for it."]}}